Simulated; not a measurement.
{"formula": "FeRu3Ga2", "space_group": "P4/mmm", "property": "magnetic moments under pressure", "method": {"name": "r²SCAN, from cells of slightly less and more volume with the shape and atoms relaxed, at 0 K", "program": "dft", "known_error": "In our tests of r²SCAN on three strongly magnetic metals, the net moment's fall with pressure was within 12% of the measured one in two of them, but three times too small in YFe₂, and in 29 crystals whose d ln m/d ln V was 1 or more, another meta-GGA found no magnetic order in half, and typically differed by a factor of two in the rest."}, "notes": ["The remaining notes are on the crystal's structure and ground state.", "r²SCAN puts the magnetic metals Cr, Fe and Co too low in energy beside many of their compounds, so one that has been made can seem unstable, most of all where that element is among its competing phases.", "r²SCAN can give a metal moments that are too large, or that the real one lacks, and can choose the wrong order."], "structure": {"cell": {"a": 2.985, "c": 8.945}, "sites": [["Fe", "1a", 0, 0, 0], ["Ru", "1d", 0.5, 0.5, 0.5], ["Ru", "2h", 0.5, 0.5, 0.163], ["Ga", "2g", 0, 0, 0.3333]], "relaxed_in": "r²SCAN", "starting_structure": "a calculated one from the Alexandria database"}, "values": {"log_moment_slope_with_log_volume": 1.14, "hydrostatic_bulk_modulus_GPa": 229}, "ground_state": {"method": "r²SCAN", "program": "dft", "energy_above_hull_meV_per_atom": 34, "magnetic_order": "antiferromagnetic"}, "notes_on_the_results": {"notes": ["With 2% less and more volume (steps of 0.02 in ln V), and the shape and atoms relaxed, in the same magnetic order, the pressure changes by +4.80 and −4.36 GPa, which is a bulk modulus of 229 GPa. Each 1% of volume changes a by 0.34% and c by 0.33%.", "The integral of the spin density's size, which is 0.64 μB per atom, changes by −2.22% when squeezed and by +2.35% when stretched, so d ln m/d ln V is 1.14."]}, "run_times": {"this_property": ["r²SCAN relaxation in a fixed cell, 6 runs (24 atoms, 300 k-points, spin-polarised): from 89 s (2 steps) to 3.2 min (3 steps) on 16 vCPUs (Intel Xeon), summing to 13 min."]}}